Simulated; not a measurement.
{"formula": "Er2OS2", "space_group": "P2_1/c", "property": "refractive index and optical absorption", "method": {"name": "r²SCAN by independent particles, moved to HSE06's gap, without excitons, local fields, phonons or spin–orbit coupling", "program": "our DFT code"}, "notes": ["The 4f electrons of Er are held in the core, so every transition from or to them is missing, and the real crystal can absorb light below these onsets.", "The onsets share the error of HSE06's gap. In our tests on six semiconductors with 4f electrons in the core, HSE06's gap was narrower than the measured one, mostly an edge of absorption, by 0.35 eV on average and by up to 0.6.", "The remaining notes are on the crystal's structure and ground state.", "Er is calculated as trivalent, with its 4f electrons held in the core, so their moment and levels are left out. Its PAW file is pslibrary's, regenerated with an added f projector that was set by agreement with VASP.", "The gap in r²SCAN is usually too narrow, but the 4f levels that are left out, above all Pr's and Tb's, can really lie inside a wide gap, and make the real one narrower still."], "structure": {"cell": {"a": 8.181, "b": 6.801, "c": 6.789, "beta": 99.55}, "sites": [["Er", "4e", 0.0753, 0.1453, 0.3236], ["Er", "4e", 0.3608, 0.5534, 0.2501], ["O", "4e", 0.1164, 0.087, 0.6499], ["S", "4e", 0.1809, 0.6321, 0.5786], ["S", "4e", 0.4242, 0.2227, 0.4694]], "relaxed_in": "r²SCAN", "starting_structure": "a calculated one from the Materials Project"}, "values": {"refractive_index_at_long_wavelengths": 2.37, "electronic_permittivity": 5.59, "refractive_index_at_589_nm": 2.46, "refractive_index_at_589_nm_by_polarisation": {"at 47° from a": 2.41, "at 38° from c": 2.49, "along b": 2.49}, "birefringence_at_long_wavelengths": 0.068, "birefringence_at_589_nm": 0.08, "abbe_number": 19, "onset_of_direct_absorption_at_1_per_μm_eV": 3.76, "onset_above_band_gap_eV": 0.12, "onset_of_direct_absorption_at_10_per_μm_eV": 4.17, "direct_absorption_at_589_nm_per_μm": 0, "efficiency_of_an_ideal_solar_cell_0.5_μm_thick_by_direct_absorption_percent": 0.4}, "ground_state": {"method": "r²SCAN", "program": "our DFT code", "energy_above_hull_meV_per_atom": 16, "magnetic_order_without_4f_moments": "none"}, "notes_on_the_results": {"notes": ["Every transition is moved up by 0.61 eV, which makes the least direct gap 3.72 eV, as in HSE06. The band gap in HSE06 is 3.63 eV, and without phonons nothing is absorbed between the two.", "The transition across r²SCAN's least direct gap, at Γ, is weak: its Kane energy 2|p|²/m is 0.32 eV, as a mean over polarisations. The first transition at that point whose mean Kane energy is 1 eV or more lies 0.26 eV higher.", "Some polarisation reaches 1 per μm at 3.74 eV, and at 3.90 eV all of them do, a spread of 0.16 eV. The first polarisation lies at 43° from c and the last along b, 90° apart.", "Up to 11 eV, the mean ε₂, smoothed, has a peak of 9.5 at 6.5 eV."], "on_the_method": {"known_error": "We have no test with 4f electrons held in the core, and in our tests on 54 other crystals with direct gaps over 1.2 eV, it missed the refractive index measured below the gap by 3% on average."}}, "run_times": {"this_property": ["Our DFT code, HSE06 single point with band energies, 2 runs (20 atoms, 18 k-points): 72 s (bands at 1 k-point) and 3.0 min (bands at 6 k-points) on 16 vCPUs (AMD EPYC).", "Our DFT code, r²SCAN single point with independent-particle optics, 2 runs (20 atoms, 48 k-points): 32 s (1 k-point for the optics, 76 empty bands) and 9.5 min (114 empty bands) on 4 vCPUs (AMD EPYC).", "Together these used 1.8 vCPU-hours."]}}